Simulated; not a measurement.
{"formula": "Mg2GeO4", "space_group": "Fd-3m", "property": "point defect", "of": {"defect": "interstitial O"}, "method": {"name": "r²SCAN supercell at one k-point, searched from several starting structures in PBEsol, corrected for its size, and set against HSE06's band edges", "program": "VASP 6.6.1, with our DFT code for the band edges and the permittivity, and pydefect 0.10.1 for the correction", "known_error": "This sort of defect wasn't checked systematically, but donors' levels deeper than 0.1 eV were 0.4 eV from measured ones on average, and anion vacancies' 0.6 eV; formation energies were 0.5 eV off for Schottky and Frenkel pairs, nearly all in halides, and a like calculation of neutral oxygen vacancies was 0.8 eV off."}, "notes": ["O₂ is taken as no richer than at 1000 K and 1 bar, and all else is at 0 K.", "Each charge's spin was chosen in PBEsol, at a k-point that splits degenerate levels, so a higher one may be the true one. Only its likeliest places were calculated, so a lower one may have been missed. Only the nearest neighbours are listed, so longer bonds may be left out. HSE06 often makes so wide a gap too narrow, by a few tenths of an eV or, in the widest, by over 2 eV, so levels may lie further from one edge or both than is given, and one just inside the true gap may be missed. The edges' error also passes into the formation energies of charged states, and of those with a shallow or localised carrier.", "The remaining notes are on the crystal's structure and ground state.", "The measured crystal that matches it was made under high pressure, and may be only metastable at normal pressure.", "The gap in r²SCAN is typically 20 to 30% too narrow, by our tests."], "caution": "Some of these results are doubtful; see the notes after them.", "structure": {"origin_choice": 2, "cell": {"a": 8.248}, "sites": [["Mg", "16c", 0, 0, 0], ["Ge", "8b", 0.375, 0.375, 0.375], ["O", "32e", 0.2502, 0.2502, 0.2502]], "relaxed_in": "r²SCAN", "starting_structure": "a measured one from the Crystallography Open Database"}, "values": {"host_band_gap_eV": 5.22, "stable_charges": [1, 0, -2], "further_charges_may_be_stable": true, "transition_levels": [{"charges": "+1/0", "above_valence_band_eV": 1.32, "below_conduction_band_eV": 3.9}, {"charges": "0/-2", "above_valence_band_eV": 4.25, "below_conduction_band_eV": 0.98}], "formation_energy_with_fermi_level_at_valence_band_top_eV": {"+1": 2.67, "0": 3.99, "-1": 8.32, "-2": 12.48}, "formation_energy_with_fermi_level_in_mid_gap_eV": 3.99, "growth_for_these_energies": {"favours_the_defect": "most", "chemical_potentials_from_elements_at_0_K_eV": {"O": -1.1}, "in_equilibrium_with": ["O₂ gas at 1000 K and 1 bar"]}, "opposite_growth": {"chemical_potentials_from_elements_at_0_K_eV": {"O": -3.05}, "in_equilibrium_with": ["elemental Ge", "solid Mg₁₄Ge₅O₂₄ from the Materials Project"], "adds_to_formation_energy_eV": 1.95}, "unpaired_electrons": {"+1": 1, "0": 0, "-2": 0}, "capture_of_a_carrier": {"charge_before": 1, "captures": "electron", "zero_phonon_line_eV": 3.9, "relaxation_energy_eV": 1.47, "mean_phonon_energy_meV": 81, "huang_rhys_factor": 18.1, "classical_barrier_to_nonradiative_capture_eV": 1.01, "emission_peak_if_radiative_eV": 2.44, "emission_width_at_300_K_eV": 0.85}}, "ground_state": {"method": "r²SCAN", "program": "our DFT code", "energy_above_hull_meV_per_atom": 0, "magnetic_order": "none"}, "notes_on_the_results": {"notes": ["Charges from +2 to −2 were calculated, in a supercell of 84 atoms whose images lie 10.1 Å apart. There, at one mean-value k-point, away from Γ, VASP relaxed 16 defect structures with PBEsol, and then, with r²SCAN, the best at each charge that the defect held. A relaxation stops, often at its first step in the second functional, once it is predicted to gain under 4 meV more in the first or 8 meV in the second, and that gain is counted. One that runs out of steps may have up to 50 meV left. The size correction (after Kumagai and Oba) uses a static permittivity of 8.0.", "Aligned by the mean electrostatic potential, HSE06's valence-band top lies 0.84 eV below r²SCAN's, and its conduction-band bottom 0.25 eV above r²SCAN's, whose gap is 4.13 eV with the supercell's settings. Unless it is said below, a deep level stays put while those edges move, so its depth changes by that edge's shift.", "The level (0/−2) takes more than one electron at once, but there the charge −1 lies 0.08 eV higher, so near that a negative U isn't shown.", "At a charge of −2, it has 2 Ge at 1.79 to 1.82 Å, 2 Mg at 2.07 to 2.12 Å and 1 O at 2.13 Å. At a charge of 0, it has 1 O at 1.42 Å. At a charge of +1, with one unpaired electron and 66% of the atoms' spin on two O, it has 1 O at 1.36 Å. At a charge of +2, it has 1 O at 1.35 Å.", "From its element at 0 K, whatever else that would form, it costs 1.10 eV less.", "At a charge of +1 the defect can capture an electron from the conduction-band bottom, which frees 3.90 eV. The atoms then move, by 3.2 amu^½ Å in mass-weighted distance, and give 1.47 eV to phonons, so the emission peaks at 2.44 eV. Of that relaxation, 0.38 eV is the correction for the cell's size, mostly for the ions' polarisation beyond it. The motion and its forces are only those within the cell. By the forces that set off that motion, the phonons' mean energy is 81 meV, and so the Huang–Rhys factor is 18. That makes the band 0.81 eV wide at half its height in the cold, and 0.85 eV at 300 K. The two states' parabolas cross 1.0 eV up, which is the classical barrier to capture without light. Any error in HSE06's gap passes into these energies. Stiff modes rule the phonons' mean energy, so the Huang–Rhys factor is a lower bound. In our tests in GaN, this method's emission peaks were 0.15 to 0.9 eV too low.", "At a charge of +2, but for the move of the valence-band top to HSE06's, holes are bound hardly more deeply than in the perfect crystal, if at all, and may lie on the host. So that charge isn't counted. Whether a charge more positive than +1 is stable isn't known, since that turns on an energy that this method can't give.", "These numbers aren't settled, and are only for information. With the Fermi level at the valence-band top, the formation energy came out at 2.59 eV at a charge of +2. Counted from the valence-band top, the runs put the level (+2/+1) at 0.08 eV.", "The remaining notes are on the crystal's structure and ground state.", "Learned potentials relaxed some other structures of this formula and put them higher, and DFT didn't calculate them, so one may still be lower."]}, "run_times": {"this_property": ["Our DFT code, r²SCAN single point (14 atoms, 4×4×4 k-mesh): 2 s on 4 vCPUs (AMD EPYC).", "Our DFT code, HSE06 single point (14 atoms, 4×4×4 k-mesh): 8 s on 16 vCPUs (AMD EPYC).", "Our DFT code, r²SCAN single point with band energies (14 atoms, 5×5×5 k-mesh, bands at 4 k-points): 2 s on 4 vCPUs (AMD EPYC).", "Our DFT code, r²SCAN DFPT Γ-point phonons, permittivity and Born charges with their ground state (14 atoms, 4×4×4 k-mesh, 4×4×4 k-mesh for the field's response in a reduced basis): 1.7 min on 16 vCPUs (Intel Xeon).", "pydefect, finite-size charge corrections, 16 runs: 2 s each on 4 vCPUs (Intel Xeon), summing to 32 s.", "Its runs, timed or not, include those on the perfect crystal, and any on an element, but not those behind its hull of competing phases."]}}